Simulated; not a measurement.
{"formula": "Cs3SbSe3", "space_group": "P2_13", "property": "band gap", "method": {"name": "HSE06, without phonons or spin–orbit coupling, but for the values that name the coupling", "program": "dft", "known_error": "In our tests on 150 semiconductors to which it gave 1 to 4 eV, HSE06 missed the measured gap by 0.3 eV on average, and was up to about 1 eV too narrow in ionic ones."}, "notes": ["HSE06's band edges were sought on its k-mesh, at points where the ground state's bands lie at or near their edges, and where its own levels pointed to a narrower gap. So a place that symmetry doesn't fix is usually taken from those bands, and is only rough.", "The change that spin–orbit coupling makes to the gap is from HSE06 made self-consistent with it.", "In our tests on 16 gaps under 4 eV, HSE06 with the coupling was 0.2 eV narrower than measured on average, and it can be 1 eV narrower in an ionic crystal.", "Coordinates of k are in the reciprocal axes of the conventional cell."], "values": {"band_gap_eV": 3.09, "gap_type": "direct", "valence_top_at": "near k = (0.38, 0, 0)", "conduction_bottom_at": "near k = (0.38, 0, 0)", "least_direct_gap_eV": 3.09, "band_gap_with_spin_orbit_eV": 3.0, "gap_type_with_spin_orbit": "indirect, but nearly direct", "least_direct_gap_with_spin_orbit_eV": 3.02}, "structure": {"cell": {"a": 10.542}, "sites": [["Cs", "4a", 0.0707, 0.0707, 0.0707], ["Cs", "4a", 0.3119, 0.3119, 0.3119], ["Cs", "4a", 0.8187, 0.8187, 0.8187], ["Sb", "4a", 0.5289, 0.5289, 0.5289], ["Se", "12b", 0.0059, 0.2031, 0.3984]], "relaxed_in": "r²SCAN+rVV10", "starting_structure": "a measured one from the Crystallography Open Database"}, "ground_state": {"method": "r²SCAN+rVV10", "program": "dft", "energy_above_hull_meV_per_atom": 0, "band_gap_eV": 2.56, "band_gap_with_spin_orbit_eV": 2.49, "magnetic_order": "none"}, "notes_on_the_results": {"notes": ["The conduction bands are as low at a point near k = (0.17, 0.17, 0.17), to within 0.01 eV."]}, "run_times": {"this_property": ["HSE06 single point with band energies, 2 runs (28 atoms, 4 k-points): 38 s (bands at 3 k-points) and 49 s (bands at 5 k-points) on 32 vCPUs (AMD EPYC).", "HSE06+SOC single point with band energies (28 atoms, 4 k-points, bands at 3 k-points): 5.2 min on 32 vCPUs (AMD EPYC).", "Together these used 3.5 vCPU-hours."]}}